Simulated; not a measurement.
{"formula": "LiBrO3", "space_group": "P2_1", "property": "refractive index and optical absorption", "method": {"name": "r²SCAN+rVV10 by independent particles, moved to HSE06's gap, without excitons, local fields, phonons or spin–orbit coupling", "program": "dft", "known_error": "In our tests on 54 crystals with direct gaps over 1.2 eV, it missed the refractive index measured below the gap by 3% on average, while Abbe numbers were about a quarter too high, and absorption near the edge was often only half the measured."}, "notes": ["Local fields would lower the index and the absorption most for light polarised perpendicular to its layers. In our tests on four layered semiconductors, that index less the one within the layers was 0.2 to 0.6 too high, so a large birefringence may be half the real one, and a small one many times too small or of the wrong sign.", "The onsets share the error of HSE06's gap. In our tests on 19 crystals other than halides to which it gave over 6 eV, HSE06 missed the measured gap, mostly an edge of absorption, by 0.65 eV on average, and was usually too narrow.", "Coordinates of k are in the reciprocal axes of the conventional cell.", "The remaining notes are on the crystal's structure and ground state.", "The gap in r²SCAN+rVV10 is typically 20 to 30% too narrow, by our tests."], "caution": "The crystal's structure or ground state is in some doubt; see the notes after the results.", "values": {"refractive_index_at_long_wavelengths": 1.69, "electronic_permittivity": 2.87, "refractive_index_at_589_nm": 1.72, "refractive_index_at_589_nm_by_polarisation": {"nearly perpendicular to the ab plane": 1.56, "along b": 1.77, "at 9° from a": 1.81}, "birefringence_at_long_wavelengths": 0.235, "birefringence_at_589_nm": 0.251, "abbe_number": 40, "onset_of_direct_absorption_at_1_per_μm_eV": 6.6, "onset_above_band_gap_eV": 0.15, "onset_of_direct_absorption_at_10_per_μm_eV": 6.66, "direct_absorption_at_589_nm_per_μm": 0, "efficiency_of_an_ideal_solar_cell_0.5_μm_thick_by_direct_absorption_percent": 0.0}, "structure": {"cell": {"a": 5.45, "b": 4.971, "c": 5.491, "beta": 96.87}, "sites": [["Li", "2a", 0.1876, 0, 0.5018], ["Br", "2a", 0.2526, 0.5041, 0.153], ["O", "2a", 0.1043, 0.6483, 0.3698], ["O", "2a", 0.1955, 0.1819, 0.1929], ["O", "2a", 0.4536, 0.0556, 0.7534]], "relaxed_in": "r²SCAN+rVV10", "starting_structure": "a calculated one from the Alexandria database"}, "ground_state": {"method": "r²SCAN+rVV10", "program": "dft", "energy_above_hull_meV_per_atom": 92, "magnetic_order": "none"}, "notes_on_the_results": {"notes": ["Every transition is moved up by 1.22 eV, which makes the least direct gap 6.60 eV, as in HSE06. The band gap in HSE06 is 6.44 eV, and without phonons nothing is absorbed between the two.", "The transition across r²SCAN+rVV10's least direct gap, at a point near k = (0.12, 0, 0.43), is weak: its Kane energy 2|p|²/m is 0.29 eV, as a mean over polarisations. The first transition at that point whose mean Kane energy is 1 eV or more lies 1.20 eV higher. But absorption is strong just above that gap, so the transition across the least direct gap doesn't describe the edge.", "The polarisations' onsets lie close together: their spread, from where one reaches 1 per μm to where all do, is 0.02 eV.", "Up to 14 eV, the mean ε₂, smoothed by 0.1 eV, has 5 peaks, of which the lowest in energy and the most prominent are 4.4 at 7.3 eV, 5.3 at 8.5 eV, 4.4 at 12.7 eV and 3.5 at 13.8 eV.", "The remaining notes are on the crystal's structure and ground state.", "Another structure of this formula, one built by analogy with a form of LiIO₃, in space group P6_3, lies 33 meV per atom below the crystal."]}, "run_times": {"this_property": ["HSE06 single point with band energies (10 atoms, 36 k-points, bands at 11 k-points): 7 s on 16 vCPUs (AMD EPYC).", "r²SCAN+rVV10 single point with independent-particle optics (10 atoms, 120 k-points, 60-point k-mesh for the optics, 60 bands, k·p interpolation between the k-points): 50 s on 4 vCPUs (Intel Xeon).", "r²SCAN+rVV10 single point with independent-particle optics (10 atoms, 120 k-points, 1 k-point for the optics, 20 empty bands): 40 s on 4 vCPUs (Intel Xeon).", "Together these used 7.9 vCPU-minutes."]}}